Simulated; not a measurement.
{"formula": "Sc6PtSn2", "space_group": "P-62m", "property": "magnetic ground state among collinear orders", "method": {"name": "r²SCAN", "program": "dft", "known_error": "On metals with no moment on V to Ni or in an f shell in our tests, it told rightly whether a magnet has a net moment or is an antiferromagnet in 4 of 7, gave moments to 7 of 18 that have no magnetic order, and made weak magnets' moments several times too large. Its competing phases and elements may have used any of our builds. Put on one zero, their energies agreed within 0.13 meV per atom in nine of ten, but about one magnetic run in fifty ended in another state."}, "notes": ["The moments are spins alone, and a site's is that within a sphere whose radius is about 0.4 of its atom's shortest bond.", "A label such as Sc1 counts that element's sites, in the structure's order.", "The values with spin–orbit coupling rest on a further run, with no atom moved and the spins started along c. All the others leave it out.", "The polarisation is averaged over about 0.1 eV.", "r²SCAN can give a metal moments that are too large, or that the real one lacks, and can choose the wrong order."], "caution": "Some of these results are doubtful; see the notes after them.", "structure": {"cell": {"a": 7.878, "c": 3.804}, "sites": [["Sc", "3f", 0.3957, 0, 0], ["Sc", "3g", 0.7544, 0, 0.5], ["Pt", "1a", 0, 0, 0], ["Sn", "2d", "1/3", "2/3", 0.5]], "relaxed_in": "r²SCAN", "starting_structure": "a calculated one from the Alexandria database"}, "values": {"magnetic_order": "ferromagnetic", "kind_of_order_is_decided_in_this_method": true, "net_moment_μB_per_formula_unit": 3.49, "magnetisation_T": 0.2, "site_moments_μB": {"Sc1": 0.39, "Sc2": 0.25, "Pt": 0.07, "Sn": -0.05}, "spin_polarisation_at_fermi_level_percent": 59, "with_spin_orbit": {"sizes_of_spin_moments_μB": {"Sc": {"from": 0.25, "to": 0.39}}, "net_spin_moment_μB_per_formula_unit": 3.49}, "without_it_on_the_same_k_points": {"sizes_of_spin_moments_μB": {"Sc": {"from": 0.26, "to": 0.38}}, "net_spin_moment_μB_per_formula_unit": 3.52}, "list_of_orders": [{"order": "parallel spins", "energy_meV_per_magnetic_atom": 0}, {"order": "spins opposed in 2/3 of the Sc2–Sc2 pairs at 5.25 Å (0.2 μB on only 2/3 of the Sc)", "energy_meV_per_magnetic_atom": 23}, {"order": "no moments", "energy_meV_per_magnetic_atom": 50}]}, "ground_state": {"method": "r²SCAN", "program": "dft", "energy_above_hull_meV_per_atom": 26}, "notes_on_the_results": {"notes": ["By their coarse meshes of k-points, the list's energies can be several meV off.", "This is the lowest state found from seven collinear starts. The list's distances and energies, per Sc, are from rougher runs with fewer k-points, on the structure relaxed from parallel spins. With the two compared states relaxed and with the full k-points, the best other state lies 18.1 meV per Sc higher."]}}